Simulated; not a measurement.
{"formula": "Fe2CuGa", "space_group": "P4/mmm", "property": "electric field gradients and quadrupole couplings", "method": {"name": "r²SCAN", "program": "dft", "known_error": "In our tests on 74 crystals, none a known magnet or with a U, 83 quadrupole couplings lay typically 10% from the measured ones, but small ones can be far off, and in four salts with nearly degenerate d orbitals Fe's Mössbauer splittings were mostly 1.6 to 3 times too large."}, "notes": ["The gradients are for atoms at rest. Vzz is the tensor's principal value of largest size. A coupling is the size of eQVzz/h, for the isotope's tabulated quadrupole moment Q (Stone, IAEA, INDC(NDS)-0833, 2021).", "The gradients are those of the magnetic state, whose order, uneven filling of the orbitals or slight distortion can give a site a gradient or an asymmetry that the structure's symmetry forbids. Where it makes a site's atoms differ, the largest is given. An NQR line leaves out the hyperfine field of that order, which would split it.", "The remaining notes are on the crystal's structure and ground state.", "r²SCAN puts the magnetic metals Cr, Fe and Co too low in energy beside many of their compounds, so one that has been made can seem unstable, most of all where that element is among its competing phases.", "r²SCAN can give a metal moments that are too large, or that the real one lacks, and can choose the wrong order."], "caution": "Some of these results are doubtful; see the notes after them.", "structure": {"cell": {"a": 3.551, "c": 3.873}, "sites": [["Fe", "2e", 0, 0.5, 0.5], ["Cu", "1a", 0, 0, 0], ["Ga", "1c", 0.5, 0.5, 0]], "relaxed_in": "r²SCAN", "starting_structure": "a calculated one from the Alexandria database"}, "values": {"sites": {"Fe": {"Vzz_1e21_V_per_m2": 4.05, "asymmetry": 0.92}, "Cu": {"Vzz_1e21_V_per_m2": -4.88, "asymmetry": 0.0, "Vzz_axis": "along c", "isotope": "63Cu", "quadrupole_coupling_size_MHz": 26.0, "highest_NQR_line_MHz": 13.0}, "Ga": {"Vzz_1e21_V_per_m2": -4.01, "asymmetry": 0.0, "isotope": "69Ga", "quadrupole_coupling_size_MHz": 16.6, "highest_NQR_line_MHz": 8.28}}}, "ground_state": {"method": "r²SCAN", "program": "dft", "energy_above_hull_meV_per_atom": 56, "magnetic_order": "ferromagnetic"}, "notes_on_the_results": {"notes": ["By Löwdin's projections, Cu's d orbitals hold 9.69 electrons, and dxy + dx²−y² − (dxz + dyz)/2 − dz² is −0.01, with z along the axis of Vzz. These counts move charge from anions to cations, so they compare only between sites with like neighbours, and to about 0.03 electron. A positive imbalance makes Vzz more positive, but uneven p orbitals, which aren't counted, often outweigh it.", "At Fe and Ga, a coarser mesh of k-points may change the gradient by up to a quarter, or by 0.04 × 10²¹ V/m² where it is small.", "Where the asymmetry is near 1, Vzz's sign and axis say little."]}, "run_times": {"this_property": ["r²SCAN single point with electric field gradients, 2 runs (4 atoms, spin-polarised): 34 s (7,680 k-points) and 78 s (19,360 k-points) on 16 vCPUs (Intel Xeon).", "r²SCAN single point (4 atoms, 4,056 k-points, spin-polarised): 1.9 min on 4 vCPUs (Intel Xeon).", "Together these used 38 vCPU-minutes."]}}